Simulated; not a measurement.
{"formula": "Si2ON2", "space_group": "Cmc2_1", "property": "point defect", "of": {"defect": "W on Si's site"}, "method": {"name": "HSE06 supercell at one k-point, with the atoms relaxed from where r²SCAN left them after a search in PBEsol, and corrected for its size, with r²SCAN's changes of energy in a larger supercell of 160 atoms", "program": "VASP 6.6.1, with our DFT code for the band gap and the permittivities, and pydefect 0.10.1 for the correction", "known_error": "Twelve levels of V to Ni in five semiconductors, none an oxide or halide, lay 0.2 eV too near the valence band on average and up to 0.75; those tests had no larger supercell, no relaxation in the hybrid and no 4d or 5d guest. This method failed a later check on impurities of many sorts, though it would have passed without the cases in Ge. It missed 11 of 52 measured levels, and we allowed at most a fifth. With each missed one put at a band edge, it was off by 17% of the gap on average, and a guess of mid-gap by 24%. That leaves out 54 more, which it hadn't settled or hadn't been run for. Of the 33 in hosts other than Ge it missed 2, and was off by 9%, against that guess's 24%."}, "notes": ["Charges from +2 to −4 were calculated, in a supercell of 80 atoms whose images lie 10.5 Å apart. There, at one mean-value k-point, away from Γ, VASP relaxed 48 defect structures with PBEsol, and then, with r²SCAN, the best at each charge that the defect held. A relaxation stops, often at its first step in the second functional, once it is predicted to gain under 4 meV more in the first or 8 meV in the second, and that gain is counted. One that runs out of steps may have up to 50 meV left. The size correction (after Kumagai and Oba) uses a static permittivity of 5.3 to 6.4 by axis.", "Where W has a partly filled d or f shell, its levels are less sure, since its starting structures and spins come from semilocal functionals, and a hybrid too can misplace such a shell.", "Each charge's spin was chosen at a k-point that splits degenerate levels, and in PBEsol unless another came close there, so a higher one may be the true one. Only the nearest neighbours are listed, so longer bonds may be left out.", "Spin–orbit coupling is left out, though it is strong in the 5d shell of W, so any level or spin that involves that shell is less sure.", "The remaining notes are on the crystal's structure and ground state.", "The gap in r²SCAN is typically 20 to 30% too narrow, by our tests."], "caution": "Some of these results are doubtful; see the notes after them.", "values": {"host_band_gap_eV": 6.59, "stable_charges": [2, 1, 0, -1, -2, -3], "transition_levels": [{"charges": "+2/+1", "above_valence_band_eV": 1.42, "below_conduction_band_eV": 5.17}, {"charges": "+1/0", "above_valence_band_eV": 2.91, "below_conduction_band_eV": 3.68}, {"charges": "0/-1", "above_valence_band_eV": 4.99, "below_conduction_band_eV": 1.6}, {"charges": "-1/-2", "above_valence_band_eV": 5.01, "below_conduction_band_eV": 1.57}, {"charges": "-2/-3", "above_valence_band_eV": 5.93, "below_conduction_band_eV": 0.66}], "capture_of_a_carrier": {"charge_before": 1, "captures": "electron", "zero_phonon_line_eV": 3.68, "relaxation_energy_eV": 0.92, "mean_phonon_energy_meV": 110, "huang_rhys_factor": 8.3, "classical_barrier_to_nonradiative_capture_eV": 2.08, "emission_peak_if_radiative_eV": 2.76, "emission_width_at_300_K_eV": 0.76}}, "structure": {"cell": {"a": 8.885, "b": 5.501, "c": 4.856}, "sites": [["Si", "8b", 0.1768, 0.1506, 0], ["O", "4a", 0, 0.2108, 0.0513], ["N", "8b", 0.2183, 0.1241, 0.6552]], "relaxed_in": "r²SCAN", "starting_structure": "a measured one from the Crystallography Open Database"}, "ground_state": {"method": "r²SCAN", "program": "our DFT code", "energy_above_hull_meV_per_atom": 0, "magnetic_order": "none"}, "notes_on_the_results": {"notes": ["VASP then relaxed the perfect cell and seven of the defect's structures in HSE06, on the same lattice. The perfect cell's atoms moved by up to 0.03 Å, which gained 0.02 eV, and the defect's structures were given the same moves beforehand. The valence-band top is the perfect cell's highest level, moved by r²SCAN's step from its k-point to the true top. The gap of 6.59 eV is HSE06's by our DFT code on r²SCAN's structure, less the 0.02 eV by which relaxing narrowed it at the cell's k-point.", "With r²SCAN, VASP also relaxed the states that are stable or nearly so in a larger supercell, of 160 atoms whose images lie 13.2 Å apart, and corrected them likewise. That changed their energies by −0.08 eV at +2, −0.05 eV at +1, −0.04 eV at 0, −0.03 eV at −1, −0.10 eV at −2 and −0.19 eV at −3. HSE06 wasn't run in that cell, and its energies at those charges are given the same changes.", "As the Fermi level rises through the gap, the defect's charge goes from +2 to +1, then 0, then −1, then −2, then −3. (+2/+1) lies 1.42 eV above the valence-band top and 5.17 eV below the conduction-band bottom. (+1/0) lies 2.91 eV above the valence-band top and 3.68 eV below the conduction-band bottom. (0/−1) lies 4.99 eV above the valence-band top and 1.60 eV below the conduction-band bottom. (−1/−2) lies 5.01 eV above the valence-band top and 1.57 eV below the conduction-band bottom. (−2/−3) lies 5.93 eV above the valence-band top and 0.66 eV below the conduction-band bottom.", "Counting from the valence-band top, the study from r²SCAN's energies, in HSE06's gap of 6.61 eV on r²SCAN's structure, has (+2/+1) at 1.65 eV; (+1/0) at 3.10 eV; (0/−1) at 4.77 eV; (−1/−2) at 5.09 eV; (−2/−3) at 5.98 eV.", "At a charge of +2, it has 1 O at 1.80 Å and 3 N at 1.83 Å, where Si had 1 O at 1.62 Å and 3 N at 1.72 Å. At a charge of +1, with one unpaired electron and 88% of the atoms' spin on one W, it has 1 O at 1.83 Å and 3 N at 1.89 Å, where Si had 1 O at 1.62 Å and 3 N at 1.72 Å. At a charge of 0, with two unpaired electrons and 91% of the atoms' spin on one W, it has 1 O at 1.86 Å and 3 N at 1.94 to 1.98 Å, where Si had 1 O at 1.62 Å and 3 N at 1.72 Å. At a charge of −1, with one unpaired electron and 87% of the atoms' spin on one W, it has 1 O at 1.75 Å and 2 N at 1.96 Å, where Si had 1 O at 1.62 Å and 3 N at 1.72 Å (of which 1 N is now 2.24 Å away), and lies 0.7 Å off the site, and one O atom has moved 1.6 Å off its site. At a charge of −2, it has 1 O at 1.72 Å and 2 N at 2.05 to 2.14 Å, where Si had 1 O at 1.62 Å and 3 N at 1.72 Å (of which 1 N is now 2.18 Å away), and lies 0.7 Å off the site, and one O atom has moved 1.6 Å off its site.", "The defect's own relaxation in HSE06 gained 0.01 eV at +2, 0.01 eV at +1, 0.02 eV at 0, 0.01 eV at −1, 0.04 eV at −2, 0.04 eV at −3 and 0.02 eV at −4.", "At a charge of +1 the defect can capture an electron from the conduction-band bottom, which frees 3.68 eV. The atoms then move, by 2.1 amu^½ Å in mass-weighted distance, and give 0.92 eV to phonons, so the emission peaks at 2.76 eV. Of that relaxation, 0.29 eV is the correction for the cell's size, mostly for the ions' polarisation beyond it. The motion and its forces are only those within the cell. By the forces that set off that motion, the phonons' mean energy is 110 meV, and so the Huang–Rhys factor is 8.3. That makes the band 0.75 eV wide at half its height in the cold, and 0.76 eV at 300 K. The two states' parabolas cross 2.1 eV up, which is the classical barrier to capture without light. Any error in HSE06's gap passes into these energies. Stiff modes rule the phonons' mean energy, so the Huang–Rhys factor is a lower bound. This isn't the light of a transition within W's own d or f shells, which wasn't calculated. In our one test, HSE06 put the emission of C in GaN 0.6 eV too low.", "The charge −1 is stable by only 0.01 eV, which is within this method's error, so it may not be stable at all. HSE06 often makes so wide a gap too narrow, by a few tenths of an eV or, in the widest, by over 2 eV, so levels may lie further from one edge or both than is given, and one just inside the true gap may be missed.", "The functionals r²SCAN and HSE06 agree that this defect can turn positive (a donor level) or negative (an acceptor level), and that it is stable at a charge of +2, +1, 0, −1, −2 and −3. A level counts here however deep it is, and needn't dope the crystal. Of the levels that can be compared, (0/−1) differs most: r²SCAN and HSE06 put it 72% and 76% of the way up their gaps, and differ by 4% of the gap. These results aren't independent: the hybrid starts from r²SCAN's structures and spins and tries no other charge, and r²SCAN takes HSE06's band edges. The defect wasn't calculated in DD-RSH-CAM.", "Across a series of dopants on Si's site in this crystal, r²SCAN, HSE06 and DD-RSH-CAM mostly agree on the trend of the levels that all three give as values. Among 9 dopants, 36 pairs of those levels have the same charges and lie at least 5% of the gap apart in some functional, and all three put 34 of these pairs in the same order. That leaves out any level that one of them doesn't settle, on which they may agree less. On whether a dopant can turn positive, negative, both or neither anywhere in the gap, they agree for 6 of the 7 whose stable charges all three give."]}, "run_times": {"this_property": ["Our DFT code, r²SCAN single point (10 atoms, 72 k-points): 4 s on 4 vCPUs (AMD EPYC).", "Our DFT code, HSE06 single point with band energies (10 atoms, 60 k-points, bands at 2 k-points): 28 s on 16 vCPUs (AMD EPYC).", "Our DFT code, r²SCAN single point with band energies (10 atoms, 180 k-points, bands at 4 k-points): 5 s on 4 vCPUs (AMD EPYC).", "Our DFT code, r²SCAN DFPT Γ-point phonons, permittivity and Born charges with their ground state (10 atoms, 72 k-points, further k-points of its own for the field's response): 14 s on 16 vCPUs (AMD EPYC).", "pydefect, finite-size charge corrections, 56 runs: 1 to 5 s each on 4 vCPUs (AMD EPYC), summing to 2.3 min.", "Its runs, timed or not, include those on the perfect crystal, and the semilocal search for the defect's structures."]}}